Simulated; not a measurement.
{"material": "amorphous Zr₈₀Si₁₀Ta₁₀ oxide", "family": "amorphous high-κ oxides", "design": {"base": "Zr", "second": "Si", "second_percent": 10, "third": "Ta", "third_percent": 10, "fourth": null, "fourth_percent": 0, "nitrogen": 0}, "nominal_atomic_percent": {"O": 67.21, "Si": 3.28, "Ta": 3.28, "Zr": 26.23}, "method": "One cell of this glass, which learned potentials quenched from the melt and DFT then relaxed. One cell's values scatter about the glass's. Springs kept the hot anions from pairing. So fast a quench leaves more disorder than a real glass has, and the composition may really crystallise or unmix. VASP then calculated the cells in r²SCAN+rVV10 at one k-point, without spin. A cell counts as relaxed if no force is over 0.15 eV/Å. A learned potential proposes how the ions follow a strain or a field, and directions in which it slides are pinned. That can leave one cell's modulus a fifth too high. The moduli are Voigt's averages, an upper bound. Neighbours are counted within 1.32 times the cation's usual distance to its three nearest anions, and their means are over the cations. The mean bond length averages each kind of bond's median. The formation energy is from the elements' crystals and molecules, whose runs had their own cutoff and k-meshes, with no correction. The electrons' responses are plain r²SCAN's. The spectrum is of independent electrons on a finer mesh, with the empty bands raised by HSE06's shift. Tauc's line is fitted where α is 30,000 to 200,000 per cm, and no gap is given where it ends well below the cells' lowest transitions. The index is at 633 nm, from ε∞ in a finite field, with that spectrum's dispersion.", "check_against_measurements": {"summary": "Against measurements on dense films and bulk glasses of oxides and oxynitrides, this method's mean error, and its root-mean-square error in a change, were: density 1% low and 5% (45 cases); Young's modulus 18% low and 21% (29 cases); index 1% high and 3% (34 cases); dielectric constant κ 3% low and 37% (76 cases); Tauc gap 13% low and 23% (31 cases, and 1 with no value). Over amorphous materials of all sorts, they were 1% high and 2% for 50 bond lengths, and 1% high and 13% for 53 coordination numbers. No formation energy or thermal conductivity was compared.", "properties": {"density": {"bar": "met", "least_change_taken_as_resolved": "12%"}, "Young's modulus": {"bar": "missed, with an error in a change of 21% (23% among films), against a bar of 11% and 64% for predicting no change", "least_change_taken_as_resolved": "26%"}, "refractive index": {"bar": "missed, with an error in a change of 4.1% among films, against a bar of 3.5% and 19% for predicting no change", "least_change_taken_as_resolved": "7%"}, "dielectric constant κ": {"bar": "missed, with an error in a change of 37% (45% among films), against a bar of 15% and 90% for predicting no change", "least_change_taken_as_resolved": "57%"}, "Tauc gap": {"bar": "missed, with an error in a change of 23%, against a bar of 9% and 39% for predicting no change", "least_change_taken_as_resolved": "26%"}, "mean bond length": {"bar": "missed, with an error in a change of 2.7% among films, against a bar of 2% and 22% for predicting no change", "least_change_taken_as_resolved": "4%"}, "mean coordination number": {"bar": "missed, with an error in a change of 13% (15% among films), against a bar of 10% and 69% for predicting no change", "least_change_taken_as_resolved": "17%"}}}, "known_limit": "In the comparison with measurements, five of nine films with much La or Zr had a calculated κ of 1.6 to 1.8 times the measured one, though two of LaLuO₃ had a third too little. So a rise in κ that comes from adding either may not be real.", "atoms_in_the_cell": {"O": 68, "Si": 3, "Ta": 4, "Zr": 26}, "density_g_per_cm3": 5.346, "youngs_modulus_gpa": 106.832, "mean_coordination": 6.091, "mean_bond_length_angstrom": 2.071, "formation_energy_ev_per_atom": -3.479, "bulk_modulus_gpa": 97.031, "shear_modulus_gpa": 40.574, "failures": [], "structure_from_the_learned_potential": {"cubic_cell_side_angstrom": 11.013, "positions_angstrom": {"O": [[0.397, 8.578, 9.335], [7.851, 2.596, 8.211], [10.353, 8.293, 6.836], [0.706, 5.056, 5.208], [4.847, 5.926, 0.414], [1.855, 7.668, 5.973], [0.585, 5.628, 10.593], [9.358, 4.53, 0.642], [7.357, 1.002, 6.191], [4.92, 10.652, 2.075], [7.048, 1.104, 3.408], [0.935, 5.99, 7.929], [2.955, 2.212, 0.889], [4.866, 1.119, 5.576], [2.642, 4.934, 1.586], [2.028, 7.131, 3.561], [8.47, 6.716, 1.745], [8.662, 4.316, 4.35], [4.697, 8.816, 6.879], [10.143, 7.003, 4.579], [7.022, 4.911, 10.532], [6.339, 3.08, 1.318], [6.578, 3.478, 5.501], [9.83, 10.759, 9.095], [5.378, 3.208, 9.099], [7.362, 9.499, 9.864], [0.497, 1.086, 7.805], [4.309, 3.35, 6.573], [10.622, 9.423, 3.159], [0.608, 3.354, 1.703], [6.042, 10.017, 4.804], [4.805, 9.525, 10.53], [6.195, 7.966, 1.187], [10.773, 0.91, 1.19], [8.606, 10.651, 4.476], [6.002, 0.997, 0.075], [8.859, 2.358, 2.263], [8.735, 1.917, 10.518], [3.308, 0.883, 3.271], [7.928, 8.211, 4.389], [3.726, 7.541, 9.369], [7.23, 8.308, 7.269], [2.344, 1.16, 5.896], [4.534, 5.964, 7.348], [9.073, 7.173, 9.99], [8.496, 10.203, 1.104], [3.031, 4.948, 9.67], [9.98, 2.755, 6.692], [3.547, 8.625, 2.235], [4.39, 7.178, 4.839], [0.088, 2.855, 10.051], [6.788, 6.163, 5.233], [5.145, 0.166, 7.974], [0.163, 6.175, 2.206], [9.392, 5.734, 6.93], [6.255, 7.092, 9.358], [10.899, 10.579, 5.873], [2.059, 7.68, 0.41], [1.925, 10.365, 2.121], [6.659, 5.271, 2.7], [7.043, 5.091, 7.786], [10.894, 1.096, 3.759], [10.533, 8.271, 0.79], [3.17, 9.522, 4.476], [1.67, 2.848, 3.969], [5.023, 2.858, 3.381], [2.358, 10.042, 7.745], [3.412, 4.683, 4.462]], "Si": [[3.463, 10.187, 2.848], [7.086, 0.234, 4.813], [2.907, 7.844, 4.752]], "Ta": [[10.032, 2.75, 0.719], [0.236, 6.475, 6.292], [6.674, 6.08, 0.998], [10.155, 6.312, 0.647]], "Zr": [[3.775, 10.62, 6.491], [8.374, 6.303, 3.831], [5.547, 8.935, 8.706], [5.018, 5.359, 9.15], [1.408, 1.449, 2.398], [9.873, 1.835, 8.674], [2.008, 3.987, 0.038], [6.874, 2.797, 10.352], [9.792, 9.02, 4.941], [1.655, 4.91, 3.336], [0.416, 9.969, 7.806], [6.16, 8.151, 5.507], [8.336, 4.003, 6.482], [7.112, 3.222, 3.31], [3.555, 2.529, 4.836], [4.758, 1.721, 1.705], [4.101, 7.836, 0.449], [9.391, 9.258, 10.378], [5.826, 1.987, 7.201], [8.034, 6.742, 8.243], [9.315, 0.33, 2.662], [4.993, 5.127, 5.677], [1.148, 8.375, 2.119], [6.457, 10.096, 0.616], [1.751, 7.021, 9.438], [0.399, 1.513, 5.734]]}}, "structure_relaxed_by_dft": {"cubic_cell_side_angstrom": 10.985, "positions_angstrom": {"O": [[0.381, 8.563, 9.317], [7.8, 2.588, 8.202], [10.326, 8.268, 6.842], [0.696, 5.026, 5.203], [4.827, 5.912, 0.401], [1.858, 7.637, 5.98], [0.596, 5.623, 10.566], [9.321, 4.521, 0.601], [7.352, 1.013, 6.19], [4.91, 10.61, 2.082], [7.038, 1.095, 3.395], [0.925, 5.948, 7.931], [2.939, 2.205, 0.898], [4.875, 1.115, 5.555], [2.629, 4.947, 1.574], [2.006, 7.104, 3.566], [8.438, 6.694, 1.721], [8.649, 4.31, 4.319], [4.682, 8.785, 6.859], [10.121, 6.99, 4.591], [6.987, 4.885, 10.476], [6.315, 3.098, 1.308], [6.555, 3.466, 5.464], [9.798, 10.744, 9.051], [5.334, 3.189, 9.075], [7.356, 9.47, 9.85], [0.504, 1.096, 7.769], [4.298, 3.35, 6.555], [10.6, 9.401, 3.16], [0.603, 3.352, 1.705], [6.017, 9.995, 4.801], [4.798, 9.509, 10.518], [6.174, 7.941, 1.194], [10.738, 0.902, 1.185], [8.583, 10.623, 4.491], [6.008, 0.99, 0.103], [8.83, 2.369, 2.253], [8.722, 1.912, 10.484], [3.296, 0.87, 3.271], [7.907, 8.197, 4.342], [3.742, 7.528, 9.347], [7.217, 8.296, 7.25], [2.356, 1.154, 5.897], [4.535, 5.965, 7.312], [9.055, 7.147, 9.974], [8.487, 10.177, 1.113], [3.025, 4.949, 9.632], [9.931, 2.739, 6.663], [3.524, 8.587, 2.253], [4.39, 7.155, 4.809], [0.106, 2.847, 10.03], [6.803, 6.141, 5.243], [5.13, 0.167, 7.966], [0.143, 6.164, 2.206], [9.373, 5.711, 6.923], [6.257, 7.074, 9.343], [10.912, 10.546, 5.843], [2.05, 7.673, 0.393], [1.919, 10.339, 2.102], [6.621, 5.276, 2.716], [7.019, 5.067, 7.756], [10.859, 1.093, 3.745], [10.507, 8.255, 0.793], [3.154, 9.495, 4.484], [1.655, 2.83, 3.965], [5.008, 2.844, 3.366], [2.37, 9.994, 7.751], [3.395, 4.667, 4.438]], "Si": [[3.451, 10.155, 2.853], [7.059, 0.241, 4.814], [2.902, 7.815, 4.747]], "Ta": [[10.006, 2.746, 0.716], [0.236, 6.448, 6.292], [6.645, 6.046, 0.991], [10.118, 6.295, 0.621]], "Zr": [[3.768, 10.596, 6.477], [8.366, 6.302, 3.802], [5.528, 8.914, 8.688], [5.013, 5.346, 9.116], [1.407, 1.437, 2.376], [9.845, 1.836, 8.639], [2.006, 3.983, 0.023], [6.854, 2.784, 10.303], [9.78, 9.007, 4.945], [1.636, 4.9, 3.324], [0.427, 9.961, 7.786], [6.153, 8.125, 5.493], [8.305, 3.999, 6.442], [7.091, 3.226, 3.287], [3.548, 2.517, 4.822], [4.75, 1.709, 1.7], [4.083, 7.822, 0.455], [9.385, 9.248, 10.351], [5.812, 1.988, 7.198], [8.016, 6.722, 8.225], [9.272, 0.338, 2.67], [4.984, 5.114, 5.645], [1.131, 8.349, 2.12], [6.456, 10.055, 0.638], [1.758, 7.015, 9.402], [0.408, 1.538, 5.702]]}}, "run_times": ["melt and quench on the learned potential PET-MAD-S 1.6 (with VASP's single points, to correct its pressure), 6 runs (100 to 101 atoms): 7,303 to 11,022 s each on 4 vCPUs (AMD EPYC).", "r²SCAN+rVV10 relaxation in VASP, 6 runs (100 to 101 atoms): 326 to 713 s each on 16 vCPUs (AMD EPYC, Intel Xeon).", "r²SCAN response to a field in VASP, 4 runs (100 to 101 atoms): 1,752 to 2,293 s each on 16 vCPUs (AMD EPYC, Intel Xeon).", "r²SCAN+rVV10 force constants in VASP, 4 runs (100 to 101 atoms): 612 to 753 s each on 16 vCPUs (AMD EPYC, Intel Xeon).", "r²SCAN+rVV10 elastic constants in VASP, 6 runs (100 to 101 atoms): 937 to 1,343 s each on 16 vCPUs (AMD EPYC).", "HSE06 levels in VASP, 4 runs (100 to 101 atoms): 214 to 293 s each on 16 vCPUs (AMD EPYC, Intel Xeon).", "r²SCAN optical spectrum in VASP, 4 runs (100 to 101 atoms): 733 to 1,286 s each on 16 vCPUs (AMD EPYC, Intel Xeon)."]}